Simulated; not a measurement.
{"formula": "Cr2Ni9Sb", "space_group": "P4/mmm", "property": "Mössbauer parameters", "of": {"nucleus": "121Sb"}, "method": {"name": "r²SCAN", "program": "dft", "known_error": "In our tests its isomer shifts missed 16 measured ones by 0.5 mm/s on average, and its quadrupole couplings missed 83 measured ones of various elements, three of them Sb's, by 10% in the median."}, "notes": ["The parameters are for atoms at rest. Velocities are for the γ ray of 37.13 keV. The coupling is eQVzz, for the ground level's tabulated quadrupole moment Q of −543 mb (Stone, IAEA, INDC(NDS)-0833, 2021).", "The hyperfine field rests on the calculated magnetic order, leaves out its orbital and dipolar parts, and isn't given as a value. At Sb in Pd₂MnSb it was 15% too large (Phys. Rev. C 13, OSTI 7362589).", "The isomer shift is against InSb, from the density at the nucleus by a straight line that is fitted to the measured shifts of 16 sites. In our tests that line put InSb itself at +0.47 mm/s, and not at zero. How well it ranks similar crystals hasn't been tested.", "Spin–orbit coupling is left out, which can move the gradients at and beside Sb. In our tests it moved some heavy elements' by next to nothing, and Bi's in Bi₂Se₃ by over half.", "The gradients are those of the magnetic state, whose order, uneven filling of the orbitals or slight distortion can give a site a gradient or an asymmetry that the structure's symmetry forbids.", "The remaining notes are on the crystal's structure and ground state.", "r²SCAN puts the magnetic metals Cr, Fe and Co too low in energy beside many of their compounds, so one that has been made can seem unstable, most of all where that element is among its competing phases.", "r²SCAN can give a metal moments that are too large, or that the real one lacks, and can choose the wrong order."], "values": {"sites": {"Sb": {"isomer_shift_mm_per_s": 3.12, "quadrupole_coupling_mm_per_s": -1.24, "Vzz_1e21_V_per_m2": 2.84, "asymmetry": 0, "Vzz_axis": "along c", "contact_hyperfine_field_T": null}}}, "structure": {"cell": {"a": 3.595, "c": 10.692}, "sites": [["Cr", "2g", 0, 0, 0.3399], ["Ni", "1c", 0.5, 0.5, 0], ["Ni", "2e", 0, 0.5, 0.5], ["Ni", "2h", 0.5, 0.5, 0.3379], ["Ni", "4i", 0, 0.5, 0.1766], ["Sb", "1a", 0, 0, 0]], "relaxed_in": "r²SCAN", "starting_structure": "a calculated one from the Alexandria database"}, "ground_state": {"method": "r²SCAN", "program": "dft", "energy_above_hull_meV_per_atom": 33, "magnetic_order": "ferromagnetic"}, "notes_on_the_results": {"notes": ["At Sb the calculation gives a contact hyperfine field of −9.0 T, counted as positive along the crystal's net spin moment.", "By Löwdin's projections, Sb's valence shell holds 1.60 s and 3.64 p electrons, of which the p orbital along the axis of Vzz holds 1.22 electrons, and the two across it 1.21 each on average. These counts move charge from anions to cations, so they compare only between sites with like neighbours, and to about 0.03 electron. In our tests an imbalance of under 0.2 electron followed the gradient poorly. In a few test crystals an s electron was worth about −19 mm/s of shift, and a p electron +1."]}, "run_times": {"this_property": ["r²SCAN single point with electric field gradients, 2 runs (12 atoms, spin-polarised): 42 s (600 k-points) and 47 s (1,296 k-points) on 16 vCPUs (AMD EPYC).", "r²SCAN single point (12 atoms, 784 k-points, spin-polarised): 63 s on 16 vCPUs (AMD EPYC).", "Together these used 41 vCPU-minutes."]}}